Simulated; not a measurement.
{"step": "CH3C(CH2)O* → CH3CO* + CH2*", "face": "Cu(111)", "about": "Part of a network of reactions for the thermal atomic layer deposition of Cu on itself. The slab was cut from the crystal at rev-vdW-DF2's lattice (a = 3.608 Å), and is 6.2 Å thick, with its lowest 50% of atoms held. In rev-vdW-DF2's tests of this slab with Cl, CO and an adatom, a finer k-mesh than the energies' moved an energy of adsorption by up to 0.02 eV (1.4%), a wider cell (where the site was the same) by 0.03 eV (2.2%), and more held layers by 0.04 eV (3.0%), where the percentages are of those energies' mean size.", "method": "Plane-wave PAW DFT in our DFT code. rev-vdW-DF2 made the structures and vibrations, from starts that learned potentials proposed, and r²SCAN+rVV10, optB88-vdW and RPBE are single points on those structures. optB88-vdW is close kin to rev-vdW-DF2, so their agreement shows little, and RPBE has no dispersion, so it binds large fragments too weakly. A star marks what is adsorbed. Each fragment is alone in its cell on a clean face, where a film that grows is crowded and rough. Energies are electronic, with no zero-point energy unless they say so. The slab is Cu64, with its lowest 32 atoms held, in a cell of 0.90 nm² by 22.5 Å, with a dipole correction. Its k-mesh is 2×2 shifted for structures and 4×4 shifted for energies, which are extrapolated from a Gaussian smearing of 0.2 eV. Each energy had a search for lower electronic states. rev-vdW-DF2's also tested for a magnet, and the other methods have spin only where it found one. Wavenumbers are with the slab held still, so by the reduced mass the stretch of a bond to one of its atoms is too low, by up to about half where that atom is much the lighter. Reactants and products are each at their lowest found, and apart, from runs that aren't among those timed here. Atoms count as bonded within 1.22 times the sum of their covalent radii plus 0.1 Å, and hollows of different stacking aren't told apart.", "search": "The learned potential PET-MAD began 18 scans and 40 guesses with the bonds half made, and refined the lowest, which it also tried at 24 other places. Another learned potential climbed from 32 copies of the lowest tops. DFT tried 3 of the lowest paths, and a lower one may exist. Moves between sites and conformers are taken to be faster than the step. One calculator jumped between all these structures, which is the likely cause of any warning on its trajectory's energy.", "known_errors": ["Against 15 barriers of small molecules on Ru, Rh, Ir and NiAl, derived from measurements (three are those of functionals that match molecular beams, one of them RPBE), the mean absolute error was 0.41 eV (46% of the mean size) in rev-vdW-DF2, 0.50 (55%) in r²SCAN+rVV10, 0.35 (39%) in optB88-vdW and 0.16 (18%) in RPBE. On average rev-vdW-DF2 put the 7 from the gas 0.56 eV (77%) too low, the 5 splittings on the surface 0.29 eV (31%) too low and the 3 recombinations 0.28 eV (22%) too high. In rev-vdW-DF2, 29 differences between them of over 0.2 eV (0.87 on average) were 58% off, and 86% had the right sign. So rev-vdW-DF2 missed our pass mark (0.2 eV and 25%, with differences under 50% off and 85% right in sign). RPBE met it. Trends between faces are barely tested. No measured case had a halogen, a precursor or a large ligand, or was on Mo or a silicide.", "A random 162 steps were searched again on PET-MAD alone, about three times as hard and from another seed. In rev-vdW-DF2 its top was over 0.1 eV lower (about 14% of a typical barrier) in 24, and that much higher in 11. Only 10 of the lower ones were converged saddles that lead to the products, and those were at most 0.5 eV lower.", "As a test of the program alone, VASP made r²SCAN+rVV10 single points on the same structures for 1099 steps of smaller fragments without spin. Its barriers differed from our DFT code's by a mean 0.004 eV (0.6% of their mean size), and by at most 0.03."], "outcome": "The top is a saddle that was converged on DFT's forces, with a negative curvature along its mode. DFT relaxations from its two sides gave the structures before and after it. Those could stop at 0.05 eV/Å, so either may be a shelf and no true minimum.", "top_above_the_reactants_eV": {"rev-vdW-DF2": 1.59, "r²SCAN+rVV10": 1.61, "optB88-vdW": 1.65, "RPBE": 1.61, "range": "0.06 eV, 4% of their mean size (0.06 eV without RPBE)"}, "reaction_energy_eV": {"rev-vdW-DF2": 1.52, "r²SCAN+rVV10": 1.53, "optB88-vdW": 1.56, "RPBE": 1.4, "range": "0.16 eV, 11% of their mean size (0.04 eV without RPBE)", "signs": "agree"}, "rates": {"about": "By transition-state theory, at kT/h over the highest in free energy of the top and the two sides, with no tunnelling, diffusion or count of equivalent paths. Where two fragments meet, a constant is per site, and is to be multiplied by both coverages. The adsorbate's atoms vibrate harmonically on a rigid slab, with imaginary modes and those under 50 cm⁻¹ raised to that, which understates the entropy of what is loosely bound.", "°C": [200, 300, 400], "forward": {"rev-vdW-DF2_zero_point_change_to_the_top_eV": -0.13, "rev-vdW-DF2_prefactor_over_the_top_at_300_°C_per_s": "4.0e+12", "log10_rate_constant_per_s": {"rev-vdW-DF2": [-3.1, -0.3, 1.7], "r²SCAN+rVV10": [-3.2, -0.4, 1.6], "optB88-vdW": [-3.7, -0.8, 1.3], "RPBE": [-3.3, -0.4, 1.6], "range": [0.6, 0.5, 0.4], "range_without_RPBE": [0.6, 0.5, 0.4]}}, "backward": {"rev-vdW-DF2_zero_point_change_to_the_top_eV": 0.02, "rev-vdW-DF2_prefactor_over_the_top_at_300_°C_per_s": "5.6e+11", "log10_rate_constant_per_s": {"rev-vdW-DF2": [10.8, 10.9, 11.0], "r²SCAN+rVV10": [10.7, 10.9, 11.0], "optB88-vdW": [10.5, 10.7, 10.9], "RPBE": [9.3, 9.7, 10.0], "range": [1.5, 1.2, 1.0], "range_without_RPBE": [0.3, 0.2, 0.1]}}}, "in_rev-vdW-DF2": {"apart": {"CH3C(CH2)O*": "C to 1 Cu (×2); O to 2 Cu", "CH2*": "C to 3 Cu", "CH3CO*": "C to 1 Cu; O to 1 Cu"}, "along_the_path": {"before": {"eV_against_the_top_on_the_structures_mesh": -1.64, "parting_C1–C4_Å": 1.41, "bonded": "C to 1 Cu; O to 2 Cu"}, "top": {"eV_against_the_top_on_the_structures_mesh": 0.0, "parting_C1–C4_Å": 2.4, "bonded": "C to 3 Cu; C to 1 Cu; O to 1 Cu"}, "after": {"eV_against_the_top_on_the_structures_mesh": -0.03, "parting_C1–C4_Å": 2.77, "bonded": "C to 3 Cu; C to 2 Cu; O to 1 Cu"}}, "at_the_top": {"bonds_to_the_slab_Å": {"C1–Cu(s)": [2.01, 2.03, 2.1], "C4–Cu(s)": [1.97], "O9–Cu(s)": [2.1]}, "own_bonds_Å": {"C1–H2": 1.11, "C1–H3": 1.1, "C4–C5": 1.5, "C5–H6": 1.1, "C5–H7": 1.1, "C5–H8": 1.1, "C4–O9": 1.25}, "bader_charge_e": -0.76, "bader_charges_e": {"C1": -0.52, "H2": 0.04, "H3": 0.05, "C4": 0.66, "C5": 0.01, "H6": 0.03, "H7": 0.03, "H8": 0.04, "O9": -1.1}, "work_function_eV": {"clean": 5.02, "with_it": 4.41}, "d_band_centre_of_the_bonded_atoms_when_clean_eV": -2.44, "largest_move_of_a_slab_atom_Å": 0.25, "wavenumbers_cm-1": "99i 91 137 146 203 209 241 269 350 376 451 542 596 783 913 946 1040 1301 1317 1394 1406 1443 2873 2923 2944 2986 3035", "structure_Å": "C1 0.00 0.00 1.47; H2 0.67 0.68 2.04; H3 -0.35 -0.74 2.21; C4 -1.46 1.86 1.87; C5 -2.36 1.49 3.01; H6 -2.90 0.56 2.83; H7 -1.76 1.42 3.94; H8 -3.10 2.30 3.15; O9 -0.66 2.82 1.99; Cu(s) 0.05 -1.44 0.04; Cu(s) -1.36 0.78 0.23; Cu(s) 1.34 0.73 0.02; Cu(s) 0.07 3.07 0.03"}}, "run_times": ["a search for a fragment's poses with the learned potential PET-MAD (73 atoms): 814 s on 16 vCPUs (Intel Xeon).", "a search for a step's saddles with the learned potential PET-MAD (73 atoms): 1,400 s on 16 vCPUs (Intel Xeon).", "rev-vdW-DF2 search for a saddle and its ends in our DFT code, with the learned potential PET-MAD choosing the steps (73 atoms): 679 s on 16 vCPUs (AMD EPYC).", "rev-vdW-DF2 relaxation of a slab in our DFT code (64 atoms): 33 s on 16 vCPUs (AMD EPYC).", "rev-vdW-DF2 single point on a slab in our DFT code, with a search for lower electronic states, 3 runs (64 to 73 atoms): 61 to 664 s each on 16 vCPUs (AMD EPYC, Intel Xeon).", "r²SCAN+rVV10 single point on a slab in our DFT code, with a search for lower electronic states, 2 runs (64 to 73 atoms): 156 to 391 s each on 16 vCPUs (AMD EPYC, Intel Xeon).", "optB88-vdW single point on a slab in our DFT code, with a search for lower electronic states, 2 runs (64 to 73 atoms): 51 to 177 s each on 16 vCPUs (AMD EPYC, Intel Xeon).", "RPBE single point on a slab in our DFT code, with a search for lower electronic states, 2 runs (64 to 73 atoms): 42 to 143 s each on 16 vCPUs (AMD EPYC, Intel Xeon).", "searches for saddles and their ends with a learned potential, and not DFT (73 atoms): 29 s on one shared H100.", "rev-vdW-DF2 force constants of an adsorbate by finite differences in our DFT code, 2 runs (73 atoms): 340 to 366 s each on 16 vCPUs (AMD EPYC)."]}